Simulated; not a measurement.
{"formula": "Ca2Au3InAl4", "space_group": "P-4m2", "property": "Bader charges", "method": {"name": "r²SCAN, with Bader's analysis of the density", "program": "our DFT code", "known_error": "In our tests on over 100 crystals, our DFT code's and VASP's mean charges of an element differed by 0.01 e in the median, and by about 0.3 e at most, in perchlorates, where our DFT code's match a calculation with all the electrons."}, "notes": ["Sites are numbered by element in the order of the structure's list, and are given only where an element's atoms differ by 0.05 e or more.", "A Bader charge is not an oxidation state: in a salt it's usually smaller, and in an alloy it also counts how the atoms share the space.", "Our own script averages the atoms' charges, and gives any maximum of the density on a bond between two like atoms of a non-metal or metalloid to those atoms.", "Electrons between the atoms, as in an electride, count as an atom's unless the density has a maximum there.", "The values leave out spin–orbit coupling."], "values": {"mean_charges_e": {"Ca": 1.42, "Au": -2.61, "In": -0.64, "Al": 1.41}, "charges_of_unlike_sites_e": {"Au1": -1.81, "Au2": -3.02, "Al1": 1.65, "Al2": 1.64, "Al3": 1.17}, "mean_basin_volumes_Å3": {"Ca": 14.6, "Au": 35.9, "In": 26.5, "Al": 11.0}}, "structure": {"cell": {"a": 4.341, "c": 11.004}, "sites": [["Ca", "2g", 0, 0.5, 0.2562], ["Au", "1a", 0, 0, 0], ["Au", "2g", 0, 0.5, 0.6276], ["In", "1b", 0.5, 0.5, 0], ["Al", "1c", 0.5, 0.5, 0.5], ["Al", "1d", 0, 0, 0.5], ["Al", "2g", 0, 0.5, 0.8531]], "relaxed_in": "r²SCAN", "starting_structure": "a calculated one from the Alexandria database"}, "ground_state": {"method": "r²SCAN", "program": "our DFT code", "energy_above_hull_meV_per_atom": 45, "magnetic_order": "none"}, "run_times": {"this_property": ["Our DFT code, r²SCAN single point with Bader charges (10 atoms, 432 k-points): 55 s on 4 vCPUs (Intel Xeon)."]}}